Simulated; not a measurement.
{"formula": "SrNi2B2C", "space_group": "I4/mmm", "property": "relaxed structure and formation energy", "method": {"name": "r²SCAN", "program": "dft", "known_error": "On alloys and other crystals with few anions or none in our tests, it missed measured formation enthalpies by 0.05 eV per atom and volumes by 1.5% on average. Its competing phases and elements may have used any of our builds. Put on one zero, their energies agreed within 0.13 meV per atom in nine of ten, but about one magnetic run in fifty ended in another state."}, "notes": ["A learned potential took the relaxation's first steps, and DFT finished it. No distortion of lower symmetry was looked for, except any that an order of spins or orbitals brings, so the crystal may be unstable against one.", "The hull is built from a list of measured and predicted phases of these elements, in the same method. Most of those were relaxed by a learned potential and then loosely by DFT, which in a few left the potential's cell as it was.", "In our tests the cohesive energies of 22 transition metals missed by 0.4 eV per atom on average, and a compound carries its elements' errors in proportion.", "The states at the Fermi level are averaged over about 0.1 eV.", "Our list of phases has no other structure of this formula, so none was compared."], "values": {"formation_energy_eV_per_atom": -0.272, "energy_above_hull_meV_per_atom": 82, "cohesive_energy_eV_per_atom": 5.46, "band_gap_eV": 0.0, "states_at_fermi_level_per_eV_per_atom": 0.32, "unenhanced_sommerfeld_coefficient_mJ_per_K2_per_mol_of_atoms": 0.74, "density_g_per_cm3": 5.72, "volume_Å3_per_atom": 11.55, "magnetic_order": "none", "dimensions_of_bonding": 3, "is_polar": false, "nearest_neighbours_Å": {"B–C": 1.47, "Ni–B": 2.12, "Sr–C": 2.64}, "neighbours": {"Sr": "4 C at 2.64 Å [SrC₄ square]", "Ni": "4 B at 2.12 Å and 4 Ni at 2.64 Å [NiB₄ tetrahedron, angles 103 to 124°]", "B": "1 C at 1.47 Å and 4 Ni at 2.12 Å", "C": "2 B at 1.47 Å (180° apart) and 4 Sr at 2.64 Å"}, "shortest_distances_of_other_pairs_Å": {"Sr–Ni": 3.1, "Sr–Sr": 3.74}, "lowest_mixture_of_other_formulas": [{"formula": "SrNi2B2", "space_group": "Cmcm", "share_of_atoms": 0.347, "formation_energy_eV_per_atom": -0.393, "structure_is_by_analogy": true}, {"formula": "SrB2C2", "space_group": "I4/mcm", "share_of_atoms": 0.278, "formation_energy_eV_per_atom": -0.376, "structure_is_by_analogy": true}, {"formula": "SrNi12B6", "space_group": "R-3m", "share_of_atoms": 0.264, "formation_energy_eV_per_atom": -0.351, "structure_is_from": "the Materials Project"}, {"formula": "SrNiC2", "space_group": "Amm2", "share_of_atoms": 0.111, "formation_energy_eV_per_atom": -0.188, "structure_is_from": "Alexandria"}], "energy_above_that_mixture_meV_per_atom": 82}, "structure": {"cell": {"a": 3.739, "c": 9.911}, "sites": [["Sr", "2a", 0, 0, 0], ["Ni", "4d", 0, 0.5, 0.25], ["B", "4e", 0, 0, 0.3512], ["C", "2b", 0, 0, 0.5]], "relaxed_in": "r²SCAN", "before_relaxation": {"source": "a calculated one from the Alexandria database", "space_group": "I4/mmm", "cell": {"a": 3.758, "c": 9.965}, "sites": [["Sr", "2a", 0, 0, 0], ["Ni", "4d", 0, 0.5, 0.25], ["B", "4e", 0, 0, 0.3516], ["C", "2b", 0, 0, 0.5]]}}, "notes_on_the_results": {"notes": ["Through its 4 C, Sr shares edges with 4 Sr, and corners with 4 Sr (Sr–C–Sr 180°). That count leaves out Ni and B.", "The formation energy is relative to fcc Sr (ferromagnetic in r²SCAN, unlike the real metal; the moments lower that metal by about 8 meV per Sr atom), ferromagnetic fcc Ni, α-rhombohedral B and graphite.", "No lower state came from starting with parallel spins."]}, "run_times": {"relaxation_and_ground_state": ["The learned potential PET-OMat, first guess at the structure, which DFT may not use (6 atoms): 9 s on 4 vCPUs (AMD EPYC).", "r²SCAN single point, 5 runs (6 atoms): from 7 s (512 k-points, light settings) to 13 s (1,600 k-points) on 4 vCPUs (Intel Xeon), summing to 50 s.", "r²SCAN relaxation (6 atoms, 576 k-points, 6 steps): 13 s on 4 vCPUs (Intel Xeon).", "r²SCAN single point with band energies (6 atoms, 800 k-points, bands at 284 k-points): 15 s on 4 vCPUs (Intel Xeon).", "Together these used 5.8 vCPU-minutes."]}}